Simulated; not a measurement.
{"material": "MgPSe₃ on WSi₂N₄", "family": "stacked monolayers of unlike semiconductors", "design": {"first": "WSi2N4", "second": "MgPSe3"}, "what": "The band offsets of one monolayer on another. The barrier for an electron is the second sheet's conduction edge less the first's, and for a hole the first's valence edge less the second's. Where a sheet's two faces are of different elements, the one named last faces the other sheet. A polar sheet's free structure may be given either way up. No sheet's stability was tested. Structures are Cartesian, in Å.", "method": "Each free sheet is relaxed in r²SCAN+rVV10 within its structure type, after a rough relaxation in PBEsol. Its band edges against the vacuum are HSE06's, with r²SCAN's shift by spin–orbit coupling. A slightly strained common cell, relaxed in r²SCAN+rVV10, adds the dipole that joining makes. It stands for a twisted or incommensurate stack, on which the spacing and binding depend. The sheets' mixing of states and screening of each other are left out, as are excitons, and an alloy is one ordered cell. All is in VASP, without spin polarisation.", "check_against_measurements": {"summary": "No barrier for electrons was scored against a measurement in this family. Five between dichalcogenides of Mo, W or Pt were missed by 0.07 eV on average (Baranowski 2017, Li 2021, Catanzaro 2023, Zhao 2024, Zhang 2025). The one that was found for another sheet, from MoS₂ into BN, is converted from two measurements for holes that disagree (Xing 2020, Huberich 2026), and the calculation is 1.3 eV under their mean. The barrier for holes failed its check, mostly through doubtful measurements that it missed by up to 2.8 eV, as from WSe₂ into SnS₂ (Zribi 2019). It was 0.4 to 0.5 eV too small into BN from three dichalcogenides (Ulstrup 2019, Sushko 2020, Magorrian 2022), and 0.4 too large from MoSe₂ into PbI₂ (Xiao 2020). From WS₂ into GaS it is 0.97 eV, against 0.58 for stoichiometric GaS and 0.92 for a sulphur-poor film (Lu 2021). The least change below is a guess from those misses. No binding energy was checked.", "properties": {"barrier for electrons": {"bar": "unchecked", "least_change_taken_as_resolved": "0.6 eV"}}, "failed": {"barrier for holes": "an error in a change of 1.12 eV, against a bar of 0.35 and 1.07 for predicting no change, mostly through three doubtful measurements among nine"}}, "caution": "Some of these results are doubtful; see the notes after them.", "first": {"name": "WSi2N4", "formula": "WSi2N4", "structure_type": "seven planes, like MoSi₂N₄", "edges_against_the_facing_vacuum_eV": {"r2SCAN": {"valence": -5.199, "conduction": -2.913}, "HSE06": {"valence": -5.583, "conduction": -2.824}, "HSE06_with_spin_orbit_shift": {"valence": -5.598, "conduction": -2.868}}, "edges_in_this_cell's_zone": ["Γ", "K"], "gap_eV": 2.73, "least_direct_gap_eV": 2.76, "vacuum_rise_from_far_to_facing_side_eV": 0.0, "before_relaxing": {"symbols": ["N", "Si", "N", "W", "N", "Si", "N"], "cell": [[2.9484, 0.0, 0.0], [-1.4742, 2.553389, 0.0], [0.0, 0.0, 21.318539]], "positions": [[1.4742, 0.85113, 7.0], [0.0, 1.70226, 7.643982], [0.0, 1.70226, 9.463982], [0.0, 0.0, 10.659269], [0.0, 1.70226, 11.854557], [0.0, 1.70226, 13.674557], [1.4742, 0.85113, 14.318539]]}, "relaxed": {"symbols": ["N", "Si", "N", "W", "N", "Si", "N"], "cell": [[2.895136, 0.0, 0.0], [-1.447568, 2.507261, 0.0], [0.0, 0.0, 20.969224]], "positions": [[1.447568, 0.835754, 7.0], [0.0, 1.671507, 7.492922], [0.0, 1.671507, 9.227917], [0.0, -0.0, 10.484612], [0.0, 1.671507, 11.741307], [0.0, 1.671507, 13.476302], [1.447568, 0.835754, 13.969224]]}}, "second": {"name": "MgPSe3", "formula": "MgPSe3", "structure_type": "a honeycomb of cations around pairs of P, like FePS₃", "edges_against_the_facing_vacuum_eV": {"r2SCAN": {"valence": -6.243, "conduction": -3.747}, "HSE06": {"valence": -6.587, "conduction": -3.539}, "HSE06_with_spin_orbit_shift": {"valence": -6.573, "conduction": -3.535}}, "edges_in_this_cell's_zone": ["K", "K"], "gap_eV": 3.039, "least_direct_gap_eV": 3.039, "vacuum_rise_from_far_to_facing_side_eV": -0.0, "before_relaxing": {"symbols": ["Mg", "Mg", "Se", "Se", "Se", "Se", "Se", "Se", "P", "P"], "cell": [[6.404, 0.0, 0.0], [-3.202, 5.546027, 0.0], [0.0, 0.0, 17.430287]], "positions": [[0.0, 0.0, 8.74005], [3.202, 1.848676, 8.690238], [1.034246, 1.860877, 7.0], [-1.07331, 1.883431, 10.430287], [-2.107556, 3.719905, 7.0], [-1.034246, 5.533825, 10.430287], [1.07331, 5.511272, 7.0], [2.107556, 3.674797, 10.430287], [0.0, 3.697351, 7.608513], [0.0, 3.697351, 9.821775]]}, "relaxed": {"symbols": ["Mg", "Mg", "Se", "Se", "Se", "Se", "Se", "Se", "P", "P"], "cell": [[6.390194, -0.0, 0.0], [-3.195097, 5.53407, 0.0], [0.0, 0.0, 17.432024]], "positions": [[0.0, 0.0, 8.762135], [3.195097, 1.84469, 8.66989], [1.029954, 1.853547, 7.0], [5.315292, 1.879497, 10.432025], [-2.104855, 3.715331, 7.0], [2.165143, -0.008857, 10.432025], [1.074901, 5.499263, 7.0], [2.104855, 3.663429, 10.432025], [0.0, 3.68938, 7.608555], [0.0, 3.68938, 9.82347]]}}, "alignment": "type II, with electrons in MgPSe₃ and holes in WSi₂N₄, 2.16 eV apart", "barriers_from_first_into_second_eV": {"electron": -0.575, "hole": 0.883}, "stack": {"principal_strains": [[-0.0219, -0.0219], [0.0234, 0.0234]], "spacing_A": 3.422, "rigid_binding_meV_per_A2": 15.43, "rise_of_second_sheet_by_the_dipole_eV": 0.092, "before_relaxing": {"symbols": ["N", "Si", "N", "W", "N", "Si", "N", "N", "Si", "N", "W", "N", "Si", "N", "N", "Si", "N", "W", "N", "Si", "N", "N", "Si", "N", "W", "N", "Si", "N", "N", "Si", "N", "W", "N", "Si", "N", "N", "Si", "N", "W", "N", "Si", "N", "N", "Si", "N", "W", "N", "Si", "N", "N", "Si", "N", "W", "N", "Si", "N", "N", "Si", "N", "W", "N", "Si", "N", "N", "Si", "N", "W", "N", "Si", "N", "N", "Si", "N", "W", "N", "Si", "N", "N", "Si", "N", "W", "N", "Si", "N", "N", "Si", "N", "W", "N", "Si", "N", "N", "Si", "N", "W", "N", "Si", "N", "N", "Si", "N", "W", "N", "Si", "N", "N", "Si", "N", "W", "N", "Si", "N", "Mg", "Mg", "Se", "Se", "Se", "Se", "Se", "Se", "P", "P", "Mg", "Mg", "Se", "Se", "Se", "Se", "Se", "Se", "P", "P", "Mg", "Mg", "Se", "Se", "Se", "Se", "Se", "Se", "P", "P"], "cell": [[11.32724, 0.0, 0.0], [-5.66362, 9.809677, 0.0], [0.0, 0.0, 27.533249]], "positions": [[1.415905, 0.817473, 7.0], [-0.0, 1.634946, 7.492922], [-0.0, 1.634946, 9.227917], [0.0, 0.0, 10.484612], [-0.0, 1.634946, 11.741307], [-0.0, 1.634946, 13.476302], [1.415905, 0.817473, 13.969224], [-0.0, 3.269893, 7.0], [-1.415905, 4.087365, 7.492922], [-1.415905, 4.087365, 9.227917], [-1.415905, 2.452419, 10.484612], [-1.415905, 4.087365, 11.741307], [-1.415905, 4.087365, 13.476302], [-0.0, 3.269893, 13.969224], [-1.415905, 5.722312, 7.0], [-2.83181, 6.539784, 7.492922], [-2.83181, 6.539784, 9.227917], [-2.83181, 4.904838, 10.484612], [-2.83181, 6.539784, 11.741307], [-2.83181, 6.539784, 13.476302], [-1.415905, 5.722312, 13.969224], [-2.83181, 8.174731, 7.0], [-4.247715, 8.992203, 7.492922], [-4.247715, 8.992203, 9.227917], [-4.247715, 7.357258, 10.484612], [-4.247715, 8.992203, 11.741307], [-4.247715, 8.992203, 13.476302], [-2.83181, 8.174731, 13.969224], [4.247715, 0.817473, 7.0], [2.83181, 1.634946, 7.492922], [2.83181, 1.634946, 9.227917], [2.83181, 0.0, 10.484612], [2.83181, 1.634946, 11.741307], [2.83181, 1.634946, 13.476302], [4.247715, 0.817473, 13.969224], [2.83181, 3.269893, 7.0], [1.415905, 4.087365, 7.492922], [1.415905, 4.087365, 9.227917], [1.415905, 2.452419, 10.484612], [1.415905, 4.087365, 11.741307], [1.415905, 4.087365, 13.476302], [2.83181, 3.269893, 13.969224], [1.415905, 5.722312, 7.0], [-0.0, 6.539784, 7.492922], [-0.0, 6.539784, 9.227917], [-0.0, 4.904838, 10.484612], [-0.0, 6.539784, 11.741307], [-0.0, 6.539784, 13.476302], [1.415905, 5.722312, 13.969224], [-0.0, 8.174731, 7.0], [-1.415905, 8.992203, 7.492922], [-1.415905, 8.992203, 9.227917], [-1.415905, 7.357258, 10.484612], [-1.415905, 8.992203, 11.741307], [-1.415905, 8.992203, 13.476302], [-0.0, 8.174731, 13.969224], [7.079525, 0.817473, 7.0], [5.66362, 1.634946, 7.492922], [5.66362, 1.634946, 9.227917], [5.66362, 0.0, 10.484612], [5.66362, 1.634946, 11.741307], [5.66362, 1.634946, 13.476302], [7.079525, 0.817473, 13.969224], [5.66362, 3.269893, 7.0], [4.247715, 4.087365, 7.492922], [4.247715, 4.087365, 9.227917], [4.247715, 2.452419, 10.484612], [4.247715, 4.087365, 11.741307], [4.247715, 4.087365, 13.476302], [5.66362, 3.269893, 13.969224], [4.247715, 5.722312, 7.0], [2.83181, 6.539784, 7.492922], [2.83181, 6.539784, 9.227917], [2.83181, 4.904838, 10.484612], [2.83181, 6.539784, 11.741307], [2.83181, 6.539784, 13.476302], [4.247715, 5.722312, 13.969224], [2.83181, 8.174731, 7.0], [1.415905, 8.992203, 7.492922], [1.415905, 8.992203, 9.227917], [1.415905, 7.357258, 10.484612], [1.415905, 8.992203, 11.741307], [1.415905, 8.992203, 13.476302], [2.83181, 8.174731, 13.969224], [9.911335, 0.817473, 7.0], [8.49543, 1.634946, 7.492922], [8.49543, 1.634946, 9.227917], [8.49543, 0.0, 10.484612], [8.49543, 1.634946, 11.741307], [8.49543, 1.634946, 13.476302], [9.911335, 0.817473, 13.969224], [8.49543, 3.269893, 7.0], [7.079525, 4.087365, 7.492922], [7.079525, 4.087365, 9.227917], [7.079525, 2.452419, 10.484612], [7.079525, 4.087365, 11.741307], [7.079525, 4.087365, 13.476302], [8.49543, 3.269893, 13.969224], [7.079525, 5.722312, 7.0], [5.66362, 6.539784, 7.492922], [5.66362, 6.539784, 9.227917], [5.66362, 4.904838, 10.484612], [5.66362, 6.539784, 11.741307], [5.66362, 6.539784, 13.476302], [7.079525, 5.722312, 13.969224], [5.66362, 8.174731, 7.0], [4.247715, 8.992203, 7.492922], [4.247715, 8.992203, 9.227917], [4.247715, 7.357258, 10.484612], [4.247715, 8.992203, 11.741307], [4.247715, 8.992203, 13.476302], [5.66362, 8.174731, 13.969224], [5.97362, 3.439892, 18.771114], [2.197873, 3.439892, 18.863359], [4.112304, 2.324128, 20.533249], [0.300936, 4.493957, 17.101224], [0.274377, 8.879612, 20.533249], [4.059189, 4.555656, 17.101224], [-3.456683, 8.925612, 20.533249], [2.233496, 1.270065, 17.101224], [4.085747, 0.17, 19.924694], [4.085747, 0.17, 17.709779], [0.31, 6.709785, 18.771114], [-3.465747, 6.709785, 18.863359], [-1.551316, 5.594021, 20.533249], [5.964556, 7.763849, 17.101224], [0.274377, 2.339828, 20.533249], [-1.604431, 7.825548, 17.101224], [7.870558, 2.385827, 20.533249], [7.897116, 4.539957, 17.101224], [-1.577873, 3.439892, 19.924694], [-1.577873, 3.439892, 17.709779], [0.31, 0.17, 18.771114], [7.861493, 0.17, 18.863359], [4.112304, 8.863913, 20.533249], [5.964557, 1.224064, 17.101224], [5.937997, 5.60972, 20.533249], [9.722809, 1.285764, 17.101224], [2.206938, 5.65572, 20.533249], [2.233496, 7.809849, 17.101224], [4.085747, 6.709785, 19.924694], [4.085747, 6.709785, 17.709779]]}, "relaxed": {"symbols": ["N", "Si", "N", "W", "N", "Si", "N", "N", "Si", "N", "W", "N", "Si", "N", "N", "Si", "N", "W", "N", "Si", "N", "N", "Si", "N", "W", "N", "Si", "N", "N", "Si", "N", "W", "N", "Si", "N", "N", "Si", "N", "W", "N", "Si", "N", "N", "Si", "N", "W", "N", "Si", "N", "N", "Si", "N", "W", "N", "Si", "N", "N", "Si", "N", "W", "N", "Si", "N", "N", "Si", "N", "W", "N", "Si", "N", "N", "Si", "N", "W", "N", "Si", "N", "N", "Si", "N", "W", "N", "Si", "N", "N", "Si", "N", "W", "N", "Si", "N", "N", "Si", "N", "W", "N", "Si", "N", "N", "Si", "N", "W", "N", "Si", "N", "N", "Si", "N", "W", "N", "Si", "N", "Mg", "Mg", "Se", "Se", "Se", "Se", "Se", "Se", "P", "P", "Mg", "Mg", "Se", "Se", "Se", "Se", "Se", "Se", "P", "P", "Mg", "Mg", "Se", "Se", "Se", "Se", "Se", "Se", "P", "P"], "cell": [[11.32724, 0.0, 0.0], [-5.66362, 9.809677, 0.0], [0.0, 0.0, 27.860925]], "positions": [[1.41652, 0.818125, 7.000159], [0.000491, 1.635761, 7.518293], [0.000665, 1.636116, 9.247292], [0.000561, 0.000542, 10.52092], [0.000215, 1.635111, 11.795463], [-0.000479, 1.634485, 13.522706], [1.413587, 0.817327, 14.039919], [0.000446, 3.270714, 7.000068], [-1.415421, 4.08809, 7.518906], [-1.41557, 4.088247, 9.248326], [-1.415712, 2.453066, 10.522841], [-1.415675, 4.088061, 11.798924], [-1.415103, 4.08848, 13.527375], [-0.000598, 3.267904, 14.04283], [-1.415429, 5.722942, 7.000266], [-2.831237, 6.540357, 7.518944], [-2.831062, 6.539926, 9.248457], [-2.831686, 4.905145, 10.524253], [-2.831641, 6.539865, 11.799953], [-2.832097, 6.540785, 13.529708], [-1.415947, 5.723254, 14.049987], [-2.831129, 8.175188, 7.000078], [-4.24703, 8.992728, 7.518283], [-4.246516, 8.992437, 9.247299], [-4.247128, 7.357348, 10.52295], [-4.247388, 8.992971, 11.795212], [-4.24832, 8.993704, 13.52217], [-2.834033, 8.176716, 14.042808], [4.248174, 0.818038, 7.000639], [2.832348, 1.635647, 7.51923], [2.832641, 1.635645, 9.24875], [2.832551, 0.000615, 10.523502], [2.832414, 1.635308, 11.80054], [2.831502, 1.635636, 13.530841], [4.247076, 0.816784, 14.050563], [2.832235, 3.270499, 7.000554], [1.416328, 4.088032, 7.519039], [1.416265, 4.087823, 9.248503], [1.416575, 2.452961, 10.523761], [1.416442, 4.087765, 11.800337], [1.416142, 4.087471, 13.530446], [2.832135, 3.270571, 14.049515], [1.416165, 5.722882, 7.000304], [0.000382, 6.540376, 7.519075], [7.3e-05, 6.540031, 9.248706], [0.000437, 4.905295, 10.524403], [0.000451, 6.539966, 11.801002], [0.001073, 6.540666, 13.531539], [1.417647, 5.722988, 14.048974], [0.000336, 8.175197, 7.000226], [-1.415392, 8.992783, 7.519062], [-1.415384, 8.992396, 9.248532], [-1.415491, 7.35749, 10.524629], [-1.415422, 8.992785, 11.799933], [-1.415489, 8.992223, 13.528932], [0.002467, 8.176557, 14.046868], [7.079778, 0.818088, 7.000379], [5.664004, 1.635648, 7.519417], [5.663628, 1.635577, 9.249018], [5.663718, 0.000647, 10.524172], [5.663635, 1.635162, 11.801938], [5.664369, 1.63538, 13.532677], [7.082595, 0.81767, 14.044188], [5.664062, 3.27047, 7.000511], [4.248201, 4.087946, 7.519331], [4.248111, 4.087348, 9.248874], [4.248141, 2.452857, 10.52519], [4.248041, 4.088013, 11.801432], [4.24826, 4.089507, 13.532126], [5.664376, 3.271149, 14.05001], [4.248087, 5.722746, 7.000367], [2.832147, 6.540302, 7.518711], [2.831629, 6.539521, 9.247878], [2.832189, 4.904841, 10.524175], [2.83187, 6.539784, 11.797292], [2.8319, 6.541606, 13.525294], [4.248477, 5.727202, 14.043972], [2.832071, 8.175222, 7.000028], [1.416215, 8.992784, 7.518685], [1.415467, 8.992457, 9.247852], [1.415891, 7.35746, 10.523733], [1.416189, 8.992952, 11.79714], [1.417763, 8.993686, 13.525286], [2.834447, 8.176744, 14.035509], [9.91173, 0.818214, 7.0], [8.495798, 1.635725, 7.518603], [8.495199, 1.635956, 9.247728], [8.495374, 0.000648, 10.52175], [8.495789, 1.635226, 11.796795], [8.497404, 1.634381, 13.524945], [9.912426, 0.815129, 14.034462], [8.495868, 3.270649, 7.000242], [7.080004, 4.08798, 7.519158], [7.079761, 4.087585, 9.248666], [7.079446, 2.45287, 10.524543], [7.079929, 4.087749, 11.800962], [7.080786, 4.087776, 13.531463], [8.497834, 3.268491, 14.045373], [7.080122, 5.722832, 7.000299], [5.664132, 6.540251, 7.518616], [5.664263, 6.539377, 9.247728], [5.663955, 4.904777, 10.524298], [5.664177, 6.539906, 11.796838], [5.664542, 6.541916, 13.524708], [7.078758, 5.724004, 14.047537], [5.664241, 8.17519, 7.000004], [4.248168, 8.992745, 7.517892], [4.247844, 8.992348, 9.246525], [4.248023, 7.357012, 10.521946], [4.248209, 8.992564, 11.792225], [4.248451, 8.992468, 13.518227], [5.663282, 8.177186, 14.033516], [5.979075, 3.43194, 19.13698], [2.173682, 3.434609, 19.18712], [4.10796, 2.290336, 20.856647], [0.269884, 4.486012, 17.46253], [0.247548, 8.898885, 20.860539], [4.062161, 4.582428, 17.469835], [-3.422897, 8.937947, 20.858668], [2.262323, 1.247452, 17.463717], [4.087592, 0.171081, 20.267601], [4.087678, 0.167447, 18.057281], [0.315854, 6.701356, 19.136266], [-3.490126, 6.704244, 19.187607], [-1.555971, 5.561422, 20.857921], [5.934329, 7.747391, 17.46898], [0.246964, 2.359111, 20.85861], [-1.598307, 7.856287, 17.469151], [7.904516, 2.397902, 20.858494], [7.922577, 4.520277, 17.462758], [-1.576903, 3.442687, 20.267502], [-1.577765, 3.441439, 18.057367], [0.316165, 0.162162, 19.136405], [7.836622, 0.165004, 19.187397], [4.107967, 8.829993, 20.854808], [5.933208, 1.211892, 17.460873], [5.910753, 5.628519, 20.860925], [9.726082, 1.322541, 17.467986], [2.24053, 5.667181, 20.860661], [2.255885, 7.783409, 17.470451], [4.086502, 6.70941, 20.268043], [4.085436, 6.703978, 18.057986]]}}, "notes_on_the_results": {"warnings": ["One barrier is too near zero for this method to settle the type of alignment."]}, "run_times": ["r²SCAN+rVV10 relaxation of a free sheet in VASP, on 11×11 k-points (7 atoms): 219 s on 16 vCPUs (AMD EPYC).", "r²SCAN and HSE06 bands of a free sheet in VASP, on 18×18 k-points (7 atoms): 476 s on 16 vCPUs (Intel Xeon).", "r²SCAN bands of a free sheet with spin–orbit coupling in VASP, on 36×36 k-points (7 atoms): 925 s on 16 vCPUs (AMD EPYC).", "r²SCAN+rVV10 relaxation of a free sheet in VASP, on 5×5 k-points (10 atoms): 981 s on 16 vCPUs (AMD EPYC).", "r²SCAN and HSE06 bands of a free sheet in VASP, on 6×6 k-points (10 atoms): 376 s on 60 vCPUs (AMD EPYC).", "r²SCAN bands of a free sheet with spin–orbit coupling in VASP, on 6×6 k-points (10 atoms): 113 s on 60 vCPUs (AMD EPYC).", "r²SCAN+rVV10 search for the stack's spacing in VASP, on 2×2 k-points (142 atoms): 2,146 s on 60 vCPUs (AMD EPYC).", "r²SCAN+rVV10 relaxation of the stack in VASP, on 2×2 k-points, 3 runs (142 atoms): 1,251 to 2,751 s each on 60 vCPUs (AMD EPYC).", "r²SCAN+rVV10 energy and dipole of the stack in VASP, on 2×2 k-points (142 atoms): 1,150 s on 60 vCPUs (AMD EPYC).", "r²SCAN+rVV10 energy and dipole of the stack's lower sheet in VASP, on 2×2 k-points (112 atoms): 699 s on 60 vCPUs (AMD EPYC).", "r²SCAN+rVV10 energy and dipole of the stack's upper sheet in VASP, on 2×2 k-points (30 atoms): 316 s on 60 vCPUs (AMD EPYC)."]}